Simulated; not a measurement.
{"formula": "MgHf2Nb3N6", "space_group": "C2/m", "property": "Bader charges", "method": {"name": "r²SCAN, with Bader's analysis of the density", "program": "our DFT code", "known_error": "In our tests on over 100 crystals, our DFT code's and VASP's mean charges of an element differed by 0.01 e in the median, and by about 0.3 e at most, in perchlorates, where our DFT code's match a calculation with all the electrons."}, "notes": ["Sites are numbered by element in the order of the structure's list, and are given only where an element's atoms differ by 0.05 e or more.", "A Bader charge is not an oxidation state: in a salt it's usually smaller, and in an alloy it also counts how the atoms share the space.", "Our own script averages the atoms' charges, and gives any maximum of the density on a bond between two like atoms of a non-metal or metalloid to those atoms.", "Electrons between the atoms, as in an electride, count as an atom's unless the density has a maximum there.", "The values leave out spin–orbit coupling."], "structure": {"cell": {"a": 13.786, "b": 3.122, "c": 6.307, "beta": 105.01}, "sites": [["Mg", "2a", 0, 0, 0], ["Hf", "4i", 0.339, 0, 0.6761], ["Nb", "2c", 0, 0, 0.5], ["Nb", "4i", 0.3421, 0, 0.1814], ["N", "4i", 0.1659, 0, 0.0792], ["N", "4i", 0.1701, 0, 0.5759], ["N", "4i", 0.4986, 0, 0.7605]], "relaxed_in": "r²SCAN", "starting_structure": "a calculated one from the Alexandria database"}, "values": {"mean_charges_e": {"Mg": 1.72, "Hf": 2.23, "Nb": 1.76, "N": -1.91}, "charges_of_unlike_sites_e": {"Nb1": 1.59, "Nb2": 1.84}, "mean_basin_volumes_Å3": {"Mg": 4.4, "Hf": 10.2, "Nb": 11.6, "N": 11.9}}, "ground_state": {"method": "r²SCAN", "program": "our DFT code", "energy_above_hull_meV_per_atom": 93, "magnetic_order": "none"}, "run_times": {"this_property": ["Our DFT code, r²SCAN single point with Bader charges (12 atoms, 756 k-points): 16 s on 16 vCPUs (AMD EPYC)."]}}